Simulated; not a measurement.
{"step": "CHCHCCHCO* → CHCHCCH* + CO*", "face": "Ir(100)", "about": "Part of a network of reactions for the thermal atomic layer deposition of Ir on itself. The slab was cut from the crystal at rev-vdW-DF2's lattice (a = 3.859 Å), and is 7.7 Å thick, with its lowest 60% of atoms held. In rev-vdW-DF2 its surface energy is 22% above that of the lowest face that was tried, (111). In rev-vdW-DF2's tests of this slab with Cl, CO and an adatom, a finer k-mesh than the energies' moved an energy of adsorption by up to 0.009 eV (0.5%), a wider cell (where the site was the same) by 0.02 eV (0.9%), and more held layers by 0.06 eV (3.3%), where the percentages are of those energies' mean size. This face is as it was cut. A real clean Ir(100) takes on a denser, nearly hexagonal top layer, which many adsorbates undo, and which wasn't calculated.", "method": "Plane-wave PAW DFT in our DFT code. rev-vdW-DF2 made the structures and vibrations, from starts that learned potentials proposed, and r²SCAN+rVV10, optB88-vdW and RPBE are single points on those structures. optB88-vdW is close kin to rev-vdW-DF2, so their agreement shows little, and RPBE has no dispersion, so it binds large fragments too weakly. A star marks what is adsorbed. Each fragment is alone in its cell on a clean face, where a film that grows is crowded and rough. Energies are electronic, with no zero-point energy unless they say so. The slab is Ir80, with its lowest 48 atoms held, in a cell of 1.19 nm² by 25 Å, with a dipole correction. Its k-mesh is 2×2 shifted for structures and 3×3 shifted for energies, which are extrapolated from a Gaussian smearing of 0.2 eV. Each energy had a search for lower electronic states. rev-vdW-DF2's also tested for a magnet, and the other methods have spin only where it found one. Wavenumbers are with the slab held still, so by the reduced mass the stretch of a bond to one of its atoms is too low, by up to about half where that atom is much the lighter. Reactants and products are each at their lowest found, and apart, from runs that aren't among those timed here. Atoms count as bonded within 1.22 times the sum of their covalent radii plus 0.1 Å, and hollows of different stacking aren't told apart.", "search": "The learned potential PET-MAD began 18 scans and 40 guesses with the bonds half made, and refined the lowest, which it also tried at 24 other places. Another learned potential climbed from 32 copies of the lowest tops. DFT tried 2 of the lowest paths, and a lower one may exist. Moves between sites and conformers are taken to be faster than the step. One calculator jumped between all these structures, which is the likely cause of any warning on its trajectory's energy.", "known_errors": ["Against 15 barriers of small molecules on Ru, Rh, Ir and NiAl, derived from measurements (three are those of functionals that match molecular beams, one of them RPBE), the mean absolute error was 0.41 eV (46% of the mean size) in rev-vdW-DF2, 0.50 (55%) in r²SCAN+rVV10, 0.35 (39%) in optB88-vdW and 0.16 (18%) in RPBE. On average rev-vdW-DF2 put the 7 from the gas 0.56 eV (77%) too low, the 5 splittings on the surface 0.29 eV (31%) too low and the 3 recombinations 0.28 eV (22%) too high. In rev-vdW-DF2, 29 differences between them of over 0.2 eV (0.87 on average) were 58% off, and 86% had the right sign. So rev-vdW-DF2 missed our pass mark (0.2 eV and 25%, with differences under 50% off and 85% right in sign). RPBE met it. Trends between faces are barely tested. No measured case had a halogen, a precursor or a large ligand, or was on Mo or a silicide.", "A random 162 steps were searched again on PET-MAD alone, about three times as hard and from another seed. In rev-vdW-DF2 its top was over 0.1 eV lower (about 14% of a typical barrier) in 24, and that much higher in 11. Only 10 of the lower ones were converged saddles that lead to the products, and those were at most 0.5 eV lower.", "As a test of the program alone, VASP made r²SCAN+rVV10 single points on the same structures for 1099 steps of smaller fragments without spin. Its barriers differed from our DFT code's by a mean 0.004 eV (0.6% of their mean size), and by at most 0.03."], "outcome": "The top is a saddle that was converged on DFT's forces, with a negative curvature along its mode. DFT relaxations from its two sides gave the structures before and after it. Those could stop at 0.05 eV/Å, so either may be a shelf and no true minimum.", "top_above_the_reactants_eV": {"rev-vdW-DF2": 0.33, "r²SCAN+rVV10": 0.32, "optB88-vdW": 0.36, "RPBE": 0.33, "range": "0.04 eV, 12% of their mean size (0.04 eV without RPBE)"}, "reaction_energy_eV": {"rev-vdW-DF2": -0.98, "r²SCAN+rVV10": -1.05, "optB88-vdW": -1.0, "RPBE": -1.15, "range": "0.17 eV, 16% of their mean size (0.07 eV without RPBE)", "signs": "agree"}, "rates": {"about": "By transition-state theory, at kT/h over the highest in free energy of the top and the two sides, with no tunnelling, diffusion or count of equivalent paths. Where two fragments meet, a constant is per site, and is to be multiplied by both coverages. The adsorbate's atoms vibrate harmonically on a rigid slab, with imaginary modes and those under 50 cm⁻¹ raised to that, which understates the entropy of what is loosely bound.", "°C": [200, 300, 400], "forward": {"rev-vdW-DF2_zero_point_change_to_the_top_eV": -0.05, "rev-vdW-DF2_prefactor_over_the_top_at_300_°C_per_s": "6.8e+12", "log10_rate_constant_per_s": {"rev-vdW-DF2": [9.8, 10.4, 10.8], "r²SCAN+rVV10": [10.0, 10.5, 10.9], "optB88-vdW": [9.5, 10.1, 10.6], "RPBE": [9.8, 10.4, 10.8], "range": [0.5, 0.4, 0.3], "range_without_RPBE": [0.5, 0.4, 0.3]}}, "backward": {"rev-vdW-DF2_zero_point_change_to_the_top_eV": 0.0, "rev-vdW-DF2_prefactor_over_the_top_at_300_°C_per_s": "1.6e+12", "log10_rate_constant_per_s": {"rev-vdW-DF2": [-1.8, 0.7, 2.4], "r²SCAN+rVV10": [-2.3, 0.2, 2.0], "optB88-vdW": [-2.2, 0.3, 2.1], "RPBE": [-3.5, -0.8, 1.2], "range": [1.7, 1.5, 1.2], "range_without_RPBE": [0.5, 0.5, 0.4]}}}, "in_rev-vdW-DF2": {"apart": {"CHCHCCHCO*": "C to 2 Ir (×3); C to 1 Ir (×2)", "CHCHCCH*": "C to 2 Ir (×3); C to 1 Ir", "CO*": "C to 1 Ir"}, "along_the_path": {"before": {"eV_against_the_top_on_the_structures_mesh": -0.32, "parting_C6–C8_Å": 1.5, "bonded": "C to 2 Ir (×3); C to 1 Ir (×2)"}, "top": {"eV_against_the_top_on_the_structures_mesh": 0.0, "parting_C6–C8_Å": 1.85, "bonded": "C to 2 Ir (×4); C to 1 Ir"}, "after": {"eV_against_the_top_on_the_structures_mesh": -0.83, "parting_C6–C8_Å": 3.23, "bonded": "C to 2 Ir (×3); C to 1 Ir (×2)"}}, "at_the_top": {"bonds_to_the_slab_Å": {"C1–Ir(s)": [2.06, 2.14], "C3–Ir(s)": [2.44], "C5–Ir(s)": [2.03, 2.08], "C6–Ir(s)": [2.18, 2.19], "C8–Ir(s)": [2.01, 2.27]}, "own_bonds_Å": {"C1–H2": 1.1, "C1–C3": 1.45, "C3–H4": 1.1, "C3–C5": 1.45, "C5–C6": 1.47, "C6–H7": 1.1, "C6–C8": 1.85, "C8–O9": 1.19}, "bader_charge_e": -0.76, "bader_charges_e": {"C1": -0.24, "H2": 0.07, "C3": -0.05, "H4": 0.07, "C5": -0.21, "C6": -0.23, "H7": 0.08, "C8": 0.82, "O9": -1.06}, "work_function_eV": {"clean": 5.81, "with_it": 5.48}, "d_band_centre_of_the_bonded_atoms_when_clean_eV": -2.02, "largest_move_of_a_slab_atom_Å": 0.18, "wavenumbers_cm-1": "391i 84 156 243 262 287 372 396 404 487 539 549 612 628 764 864 911 988 1072 1102 1178 1179 1330 1713 2999 3014 3015", "structure_Å": "C1 0.00 0.00 1.62; H2 -0.05 -0.78 2.39; C3 -0.51 1.30 2.02; H4 -1.21 1.33 2.86; C5 0.00 2.55 1.49; C6 -0.88 3.72 1.69; H7 -1.51 3.76 2.59; C8 0.25 5.19 1.72; O9 0.29 5.69 2.80; Ir(s) 1.34 -0.29 0.08; Ir(s) -1.40 -0.34 0.05; Ir(s) -1.54 2.38 0.09; Ir(s) 1.43 2.45 0.05; Ir(s) -1.38 5.18 0.15; Ir(s) 1.38 5.17 0.06"}}, "run_times": ["a search for a fragment's poses with the learned potential PET-MAD (89 atoms): 533 s on 16 vCPUs (AMD EPYC).", "a search for a step's saddles with the learned potential PET-MAD (89 atoms): 583 s on 16 vCPUs (Intel Xeon).", "rev-vdW-DF2 search for a saddle and its ends in our DFT code, with the learned potential PET-MAD choosing the steps (89 atoms): 1,154 s on 16 vCPUs (Intel Xeon).", "rev-vdW-DF2 relaxation of a slab in our DFT code (80 atoms): 58 s on 16 vCPUs (Intel Xeon).", "rev-vdW-DF2 single point on a slab in our DFT code, with a search for lower electronic states, 3 runs (80 to 89 atoms): 29 to 862 s each on 16 vCPUs (AMD EPYC).", "r²SCAN+rVV10 single point on a slab in our DFT code, with a search for lower electronic states, 2 runs (80 to 89 atoms): 193 to 203 s each on 16 vCPUs (AMD EPYC).", "optB88-vdW single point on a slab in our DFT code, with a search for lower electronic states, 2 runs (80 to 89 atoms): 49 to 167 s each on 16 vCPUs (AMD EPYC).", "RPBE single point on a slab in our DFT code, with a search for lower electronic states, 2 runs (80 to 89 atoms): 53 to 56 s each on 16 vCPUs (AMD EPYC).", "searches for saddles and their ends with a learned potential, and not DFT (89 atoms): 6 s on one shared H100.", "rev-vdW-DF2 force constants of an adsorbate by finite differences in our DFT code, 2 runs (89 atoms): 530 to 684 s each on 16 vCPUs (AMD EPYC)."]}